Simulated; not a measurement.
{"material": "amorphous SiO₂/largely crystalline HfO₂ with an oxide layer of 50% Nd and 50% Sc, at 3.6×10¹⁴ cations/cm²", "family": "thinner and thicker dipole layers between amorphous silica and largely crystalline hafnia", "design": {"dopant": "Sc", "codopant": "Nd", "share": 50, "cations": 4}, "added_cations_1e14_per_cm2": {"Nd": 1.81, "Sc": 1.81}, "method": "Learned potentials made this structure. NEP89 quenched the two films, and PET-MAD relaxed them, and then, with every mass set to 25 u, melted the middle of the stack at 5000 K, held it at 3200 K for 4.5 ps, cooled it to 1400 K in 9 ps and then to 100 K, and relaxed it. r²SCAN in our DFT code at 500 eV (PAW, Γ point, dipole correction) then relaxed it for up to 12 steps, towards 0.12 eV/Å. Atoms tagged 0 stayed where the potentials put them, and those tagged 2 moved as one body. The undoped stacks' and crystalline oxides' values were calculated beforehand in our DFT code, with the same PAW files. A threshold shift is the vacuum step of a blank, which is the same stack with a layer of HfO₂, less this stack's. The learned potential is poor for open 4f shells, so it melted La in place of Nd, and only the DFT relaxation tells the two apart. There Nd is trivalent, with its 4f electrons held in the core, so their levels are left out of the gap. The blank's layer has as many cations as this one. What HSE06 adds to the blank is taken from a blank with eight. No cell was tested for whether bonds still join the silica to the hafnia.", "check_against_measurements": "At this dose the method failed its check. With La, Al and Y, mean shifts from the blank were 0.165 V off, where predicting no shift gives 0.166, though the three came out in the measured order. From the stack with no layer, which wasn't the check's zero, they were 0.05 V off. The measured values were interpolated or scaled from other doses, and the other elements and quantities are unchecked at this one. No measured shift was compared for Nd. Measured with Sc alone, in other stacks: −0.05 V for a whole film of its oxide, with fixed charge taken out (Adachi et al., ECS Transactions 11(4), 157, 2007).", "limits": "There is no silicon channel, gate metal or fixed charge, and the layer was put at the interface by hand. The potentials have no explicit long-range electrostatics. PET-MAD's energies favour large dipoles more than r²SCAN's do, so it probably exaggerates differences between layers. The slab's free faces can set its gap. The melt's height is fixed by an assumed volume for each oxide, which the added thickness mostly repeats.", "note": "This is one small glass. Its step scatters from glass to glass by 0.6 to 1.2 V, depending on the layer, so only the mean of many is a prediction. A state's shares are as our DFT code divides it among the atoms, and another division would give other shares.", "caution": "Some of these results are doubtful; see the notes after them.", "zero_of_the_shifts": "The blank only adds HfO₂ to HfO₂, which should shift nothing, yet its vacuum step lies 0.21 ± 0.05 V from that of the stack with no layer, for an unknown cause. So the zero of these shifts is unsure by about that much, and those from the blank were mostly more negative than the measured ones.", "threshold_shift_of_all_cells_V": {"mean": -0.239, "standard_error": 0.07, "cells": 127, "mean_from_the_stack_with_no_layer": -0.028}, "r2SCAN": {"vacuum_step_hafnia_less_silica_eV": -1.291, "slab_gap_eV": 4.028, "highest_filled_state_shares": {"O": 0.95, "Si": 0.01, "Hf": 0.03, "Nd": 0.01, "Sc": 0.0}, "lowest_empty_state_shares": {"O": 0.38, "Si": 0.0, "Hf": 0.5, "Nd": 0.01, "Sc": 0.11}, "threshold_shift_V": -0.594, "largest_force_left_eV_per_angstrom": 0.088, "dopants": {"Nd": {"effective_coordination_number": 5.49, "oxygen_bond_angstrom": 2.405, "share_of_its_oxygens_on_Si": 0.45, "share_of_its_oxygens_on_Hf": 0.73}, "Sc": {"effective_coordination_number": 5.0, "oxygen_bond_angstrom": 2.087, "share_of_its_oxygens_on_Si": 0.55, "share_of_its_oxygens_on_Hf": 0.73}}, "Si_O_Si_bridges": 41, "oxygens_on_one_Si": 14, "O_O_bonds": 0}, "structure_from_the_learned_potentials": {"cell_angstrom": [10.5, 10.5, 29.0], "elements": "O O Si O Si Si Si O O O O Si O O O O O O O Si O Si O Si O Si Si O O Si O Si O O O O O Si O O Si O Si Si O O Si O O O O Si Si O O O Si O Si O O O O O O O O Si O Si Si O Hf O O Hf O Hf O O Hf O Hf O O O O O Hf Hf O O Hf O O O O Hf O O Hf O O O O O O O Hf Hf O O O O Hf O Hf O Hf Hf O O Hf Hf Hf O O Hf O O Hf O Hf O O O O Hf O Hf O O O O O Nd Nd O O O O Sc O Sc", "tags": "0111000110110110100101010110110110111100010001011111101100011000100111012211111112222121122112112121121111221221212222211222112122222111221121211111111111", "positions_angstrom": [[1.367, 3.552, 9.434], [1.191, 0.191, 11.787], [6.864, 4.913, 9.924], [4.368, 5.582, 13.184], [2.68, 0.043, 7.639], [1.785, 3.06, 7.938], [7.221, 2.867, 6.323], [5.1, 0.224, 15.773], [9.042, 10.047, 11.367], [1.906, 1.447, 7.871], [6.383, 9.372, 11.764], [2.64, 0.83, 12.1], [5.672, 4.278, 9.026], [2.955, 8.814, 17.222], [4.957, 8.156, 13.467], [3.459, 10.0, 8.985], [2.412, 1.682, 13.494], [0.466, 3.497, 7.012], [2.461, 7.602, 8.964], [1.188, 2.789, 13.64], [6.526, 1.433, 5.921], [1.683, 8.188, 16.328], [8.234, 2.994, 7.675], [7.47, 10.233, 10.912], [9.153, 5.465, 6.945], [5.178, 6.665, 14.105], [7.025, 2.672, 11.666], [6.089, 9.77, 7.155], [6.868, 1.231, 10.983], [4.843, 9.1, 12.188], [8.081, 5.749, 9.263], [0.123, 9.572, 11.271], [1.112, 3.434, 12.129], [5.876, 3.805, 6.536], [1.639, 3.736, 14.845], [0.502, 8.294, 12.176], [5.913, 5.649, 11.05], [2.173, 3.385, 10.869], [10.291, 7.312, 8.258], [7.688, 7.738, 7.733], [4.943, 3.433, 7.846], [7.661, 2.414, 15.247], [8.811, 6.591, 8.066], [9.366, 3.856, 6.792], [3.839, 0.305, 6.491], [3.912, 8.332, 11.098], [5.399, 0.698, 6.888], [3.41, 4.433, 11.071], [0.628, 6.282, 13.902], [1.57, 8.634, 14.744], [1.789, 6.582, 16.379], [1.116, 5.635, 18.968], [0.461, 7.848, 13.741], [5.242, 8.067, 8.945], [7.663, 3.713, 10.632], [9.127, 4.245, 14.527], [3.756, 8.474, 9.517], [8.5, 3.417, 5.403], [6.584, 8.789, 8.323], [3.961, 10.457, 12.435], [0.288, 8.766, 17.077], [1.533, 9.385, 7.342], [3.312, 3.668, 7.636], [7.314, 9.8, 9.372], [8.162, 2.418, 12.761], [0.505, 9.265, 9.735], [5.182, 1.82, 8.078], [8.86, 2.698, 14.164], [10.322, 1.963, 14.128], [4.806, 4.745, 11.875], [1.046, 8.33, 8.521], [2.899, 1.916, 10.923], [8.39, 9.646, 22.063], [4.892, 0.581, 23.59], [8.724, 4.164, 19.76], [0.019, 0.719, 16.823], [4.988, 9.312, 19.996], [6.807, 3.515, 19.249], [8.163, 9.45, 20.014], [2.527, 6.493, 18.969], [10.049, 8.812, 19.279], [10.137, 5.513, 21.781], [1.385, 4.394, 22.067], [3.14, 0.258, 21.778], [3.138, 5.505, 21.772], [3.176, 3.351, 17.652], [10.14, 0.263, 21.77], [7.17, 6.167, 19.415], [9.994, 2.243, 19.478], [6.64, 6.981, 23.163], [1.388, 0.58, 23.591], [9.519, 8.347, 14.266], [5.067, 8.825, 16.471], [1.385, 3.022, 23.541], [8.768, 10.425, 16.089], [10.059, 0.236, 18.723], [4.884, 3.023, 23.545], [8.673, 8.327, 15.994], [3.137, 2.979, 21.585], [4.53, 6.987, 15.571], [6.379, 0.553, 19.451], [8.387, 5.833, 23.597], [5.011, 7.559, 18.214], [9.937, 2.463, 17.502], [10.449, 6.727, 19.373], [5.317, 4.091, 15.738], [10.138, 8.236, 21.584], [6.638, 8.234, 21.58], [6.705, 8.02, 19.364], [10.139, 6.983, 23.169], [4.889, 5.832, 23.586], [1.449, 4.373, 19.937], [10.14, 2.987, 21.583], [0.284, 5.001, 17.712], [3.14, 6.978, 23.16], [3.139, 8.231, 21.576], [10.14, 1.73, 23.165], [6.64, 0.262, 21.773], [6.64, 1.728, 23.168], [3.124, 2.676, 19.515], [1.498, 9.195, 19.854], [8.39, 0.58, 23.591], [1.389, 9.645, 22.062], [3.139, 1.728, 23.169], [8.831, 5.778, 18.256], [4.943, 4.191, 19.787], [8.388, 8.275, 23.536], [3.22, 8.34, 19.343], [4.888, 8.273, 23.534], [8.391, 3.022, 23.538], [4.888, 4.39, 22.066], [6.64, 5.509, 21.775], [8.389, 4.397, 22.068], [4.664, 1.428, 19.728], [1.433, 1.737, 19.656], [6.424, 9.761, 17.894], [1.391, 8.273, 23.535], [4.89, 9.644, 22.062], [7.302, 4.514, 17.525], [7.256, 4.621, 15.507], [1.391, 5.832, 23.592], [6.663, 6.066, 14.265], [6.634, 2.983, 21.587], [6.792, 8.474, 15.636], [1.856, 0.9, 16.304], [3.614, 2.125, 15.706], [4.172, 5.388, 17.306], [5.61, 3.323, 12.217], [8.49, 7.895, 18.119], [7.978, 1.737, 19.795], [8.835, 6.172, 16.218], [0.4, 5.248, 15.524], [6.406, 1.978, 17.898], [6.957, 0.827, 16.353]]}, "structure_after_r2SCAN": {"cell_angstrom": [10.5, 10.5, 29.0], "elements": "O O Si O Si Si Si O O O O Si O O O O O O O Si O Si O Si O Si Si O O Si O Si O O O O O Si O O Si O Si Si O O Si O O O O Si Si O O O Si O Si O O O O O O O O Si O Si Si O Hf O O Hf O Hf O O Hf O Hf O O O O O Hf Hf O O Hf O O O O Hf O O Hf O O O O O O O Hf Hf O O O O Hf O Hf O Hf Hf O O Hf Hf Hf O O Hf O O Hf O Hf O O O O Hf O Hf O O O O O Nd Nd O O O O Sc O Sc", "tags": "0111000110110110100101010110110110111100010001011111101100011000100111012211111112222121122112112121121111221221212222211222112122222111221121211111111111", "positions_angstrom": [[1.367, 3.552, 9.434], [1.159, 0.212, 11.792], [6.851, 4.931, 9.931], [4.336, 5.614, 13.192], [2.68, 0.043, 7.639], [1.785, 3.06, 7.938], [7.221, 2.867, 6.323], [4.876, 0.324, 15.897], [9.017, 10.062, 11.354], [1.906, 1.447, 7.871], [6.34, 9.404, 11.764], [2.596, 0.855, 12.152], [5.672, 4.278, 9.026], [2.803, 8.85, 17.304], [4.92, 8.172, 13.481], [3.459, 10.0, 8.985], [2.336, 1.703, 13.554], [0.466, 3.497, 7.012], [2.461, 7.602, 8.964], [1.107, 2.821, 13.656], [6.526, 1.433, 5.921], [1.533, 8.229, 16.409], [8.234, 2.994, 7.675], [7.445, 10.249, 10.912], [9.153, 5.465, 6.945], [5.092, 6.698, 14.166], [6.971, 2.702, 11.677], [6.089, 9.77, 7.155], [6.865, 1.254, 10.998], [4.805, 9.117, 12.204], [8.081, 5.749, 9.263], [0.098, 9.584, 11.275], [1.082, 3.466, 12.144], [5.876, 3.805, 6.536], [1.534, 3.762, 14.879], [0.419, 8.332, 12.238], [5.889, 5.677, 11.043], [2.152, 3.409, 10.887], [10.291, 7.312, 8.258], [7.688, 7.738, 7.733], [4.943, 3.433, 7.846], [7.556, 2.433, 15.314], [8.811, 6.591, 8.066], [9.366, 3.856, 6.792], [3.839, 0.305, 6.491], [3.894, 8.349, 11.099], [5.399, 0.698, 6.888], [3.372, 4.48, 11.064], [0.452, 6.334, 13.99], [1.442, 8.666, 14.822], [1.656, 6.622, 16.469], [0.973, 5.708, 19.025], [0.33, 7.906, 13.81], [5.242, 8.067, 8.945], [7.639, 3.732, 10.648], [9.02, 4.274, 14.664], [3.756, 8.474, 9.517], [8.5, 3.417, 5.403], [6.584, 8.789, 8.323], [3.91, 10.464, 12.471], [0.144, 8.814, 17.158], [1.533, 9.385, 7.342], [3.312, 3.668, 7.636], [7.314, 9.8, 9.372], [8.043, 2.506, 12.838], [0.505, 9.265, 9.735], [5.182, 1.82, 8.078], [8.759, 2.747, 14.236], [10.222, 2.022, 14.115], [4.767, 4.79, 11.868], [1.046, 8.33, 8.521], [2.881, 1.945, 10.983], [8.21, 9.741, 22.146], [4.712, 0.677, 23.674], [8.534, 4.216, 19.824], [-0.143, 0.748, 16.952], [4.8, 9.416, 20.068], [6.613, 3.555, 19.348], [7.988, 9.532, 20.094], [2.399, 6.543, 19.021], [9.879, 8.868, 19.37], [9.957, 5.609, 21.865], [1.206, 4.49, 22.15], [2.96, 0.353, 21.862], [2.958, 5.601, 21.856], [3.022, 3.468, 17.719], [9.96, 0.358, 21.854], [7.085, 6.286, 19.575], [9.819, 2.304, 19.579], [6.46, 7.077, 23.247], [1.208, 0.675, 23.675], [9.392, 8.424, 14.337], [4.901, 8.899, 16.551], [1.205, 3.118, 23.624], [8.62, 10.449, 16.211], [9.921, 0.293, 18.857], [4.705, 3.119, 23.628], [8.5, 8.362, 16.048], [2.958, 3.075, 21.668], [4.403, 7.033, 15.616], [6.219, 0.617, 19.522], [8.207, 5.929, 23.681], [4.877, 7.6, 18.293], [9.745, 2.497, 17.604], [10.31, 6.795, 19.445], [5.163, 4.104, 15.814], [9.958, 8.332, 21.668], [6.459, 8.33, 21.664], [6.55, 8.101, 19.459], [9.96, 7.079, 23.253], [4.709, 5.928, 23.67], [1.294, 4.471, 20.029], [9.96, 3.082, 21.667], [0.127, 5.044, 17.796], [2.96, 7.074, 23.243], [2.959, 8.327, 21.659], [9.96, 1.826, 23.248], [6.461, 0.358, 21.857], [6.46, 1.824, 23.252], [2.961, 2.804, 19.595], [1.338, 9.239, 19.929], [8.21, 0.676, 23.674], [1.209, 9.741, 22.146], [2.959, 1.824, 23.252], [8.665, 5.851, 18.345], [4.768, 4.326, 19.845], [8.208, 8.371, 23.62], [3.056, 8.402, 19.425], [4.708, 8.369, 23.618], [8.211, 3.117, 23.622], [4.708, 4.486, 22.149], [6.46, 5.605, 21.858], [8.209, 4.493, 22.152], [4.56, 1.604, 19.821], [1.285, 1.844, 19.729], [6.247, 9.828, 17.962], [1.211, 8.369, 23.619], [4.71, 9.74, 22.146], [7.051, 4.657, 17.64], [7.097, 4.61, 15.623], [1.211, 5.928, 23.676], [6.569, 6.095, 14.404], [6.454, 3.079, 21.671], [6.626, 8.631, 15.673], [1.683, 0.95, 16.423], [3.403, 2.205, 15.822], [4.057, 5.481, 17.381], [5.542, 3.35, 12.186], [8.326, 7.971, 18.18], [7.816, 1.784, 19.918], [8.697, 6.224, 16.315], [0.263, 5.283, 15.603], [6.316, 2.027, 17.963], [6.795, 0.844, 16.408]]}, "notes_on_the_results": {"known_limit": "Where our DFT code holds a lanthanide's 4f shell in the core, it uses pslibrary's PAW files with an added f projector. That projector was set by agreement with VASP, so a repeat in VASP isn't wholly independent. "}, "run_times": ["melt and quench of 2 cells with the learned potential PET-MAD, 64 runs (154 atoms): 2,997 to 4,966 s each on 4 vCPUs (AMD EPYC, Intel Xeon).", "r²SCAN relaxation in our DFT code, 128 runs (154 atoms): 98 to 805 s each on 16 vCPUs (AMD EPYC, Intel Xeon).", "HSE06 single point in our DFT code, 4 runs (154 atoms): 372 to 585 s each on 16 vCPUs (AMD EPYC)."]}